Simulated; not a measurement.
{"formula": "Pd3Hg", "space_group": "I4/mmm", "property": "plasma frequency and Fermi velocity", "method": {"name": "r²SCAN", "program": "The DFT code and BoltzTraP2 26.3.1", "known_error": "In our tests on 28 metals, its plasma frequencies missed the measured ones by 13% in the median and were mostly too high, most of all in the magnets Fe and FeSn, at 1.7 and 2.6 times the measured."}, "notes": ["BoltzTraP2 interpolated the bands from 15025 irreducible k-points. The sums over the Fermi surface are at 300 K, without spin–orbit coupling. The plasma frequency is Drude's, unscreened. All electrons are taken to have one mean free path λ, which isn't calculated. Correlations that make electrons heavier are left out."], "caution": "The crystal's structure or ground state is in some doubt; see the notes after the results.", "values": {"plasma_frequency_eV": 4.59, "rms_fermi_velocity_1e5_m_per_s": 4.73, "resistivity_times_mean_free_path_1e-16_ohm_m2": 13.1, "lowest_plasma_frequency_eV": 4.04, "highest_plasma_frequency_eV": 4.84, "resistivity_times_mean_free_path_along_best_axis_1e-16_ohm_m2": 11.5, "resistivity_times_mean_free_path_along_worst_axis_1e-16_ohm_m2": 18.1}, "structure": {"cell": {"a": 4.017, "c": 7.989}, "sites": [["Pd", "2a", 0, 0, 0], ["Pd", "4d", 0, 0.5, 0.25], ["Hg", "2b", 0, 0, 0.5]], "relaxed_in": "r²SCAN", "starting_structure": "a calculated one from the Materials Project"}, "ground_state": {"method": "r²SCAN", "program": "dft", "energy_above_hull_meV_per_atom": 0, "magnetic_order": "none"}, "notes_on_the_results": {"notes": ["The plasma frequency is 4.84 eV in the ab plane and 4.04 along c, with a root mean square of 4.59. On their own k-mesh, these sums have 0.58 states per eV and atom at the Fermi level.", "The resistivity times λ is 11.5 × 10⁻¹⁶ Ω m² in the ab plane and 18.1 along c, with a harmonic mean of 13.1.", "The remaining notes are on the crystal's structure and ground state.", "Learned potentials relaxed some other structures of this formula and put them higher, and DFT didn't calculate them, so one may still be lower."]}, "run_times": {"this_property": ["r²SCAN single point with band energies, 8 runs (4 atoms, 800 k-points): from 6 s (bands at 105 k-points) to 10 s (bands at 657 k-points) on 4 vCPUs (AMD EPYC), summing to 64 s.", "r²SCAN single point with band energies, 12 runs (4 atoms, 800 k-points): from 5 s (bands at 1,723 k-points) to 12 s (bands at 1,878 k-points) on 16 vCPUs, summing to 77 s.", "BoltzTraP2, band interpolation and Boltzmann transport, 4 runs (4 atoms, 5 bands): from 11 s (657 irreducible k-points) to 45 s (1,881 irreducible k-points) on 4 vCPUs (AMD EPYC), summing to 81 s.", "BoltzTraP2, band interpolation and Boltzmann transport, 2 runs (4 atoms, 5 bands): 1.8 min (5,169 irreducible k-points) and 24 min (15,025 irreducible k-points) on 32 vCPUs (AMD EPYC).", "Together these used 14 vCPU-hours."]}}